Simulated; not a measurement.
{"material": "amorphous SiO₂/largely crystalline HfO₂ with an oxide layer of 50% Tb and 50% Zr", "family": "dipole layers between amorphous silica and largely crystalline hafnia", "design": {"dopant": "Zr", "codopant": "Tb", "share": 50}, "added_cations_1e14_per_cm2": {"Tb": 3.63, "Zr": 3.63}, "method": "Learned potentials made this structure. NEP89 quenched the two films, and PET-MAD relaxed them, and then, with every mass set to 25 u, melted the middle of the stack at 5000 K, held it at 3200 K for 4.5 ps, cooled it to 1400 K in 9 ps and then to 100 K, and relaxed it. r²SCAN in our DFT code at 500 eV (PAW, Γ point, dipole correction) then relaxed it for up to 12 steps, towards 0.12 eV/Å. Atoms tagged 0 stayed where the potentials put them, and those tagged 2 moved as one body. The undoped stacks' and crystalline oxides' values were calculated beforehand in our DFT code, with the same PAW files. A threshold shift is the vacuum step of a blank, which is the same stack with a layer of HfO₂, less this stack's. The learned potential is poor for open 4f shells, so it melted Y in place of Tb, and only the DFT relaxation tells the two apart. There Tb is trivalent, with its 4f electrons held in the core, so their levels are left out of the gap.", "check_against_measurements": "This method missed its check: for six elements, differences between mean shifts were 0.32 V off, where 0.25 was allowed and predicting no change gives 0.44. That supports a large change's direction, and not its size. The other quantities are unchecked. No measured shift was compared for Tb. No measured shift was compared for Zr.", "limits": "There is no silicon channel, gate metal or fixed charge, and the layer was put at the interface by hand. The potentials have no explicit long-range electrostatics. PET-MAD's energies favour large dipoles more than r²SCAN's do, so it probably exaggerates differences between layers. The slab's free faces can set its gap. The melt's height is fixed by an assumed volume for each oxide, which the added thickness mostly repeats.", "note": "This is one small glass. Its step scatters from glass to glass by 0.6 to 1.2 V, depending on the layer, so only the mean of many is a prediction. A state's shares are as our DFT code divides it among the atoms, and another division would give other shares.", "caution": "Some of these results are doubtful; see the notes after them.", "zero_of_the_shifts": "The blank only adds HfO₂ to HfO₂, which should shift nothing, yet its vacuum step lies 0.26 ± 0.05 V from that of the stack with no layer, for an unknown cause. So the zero of these shifts is unsure by about that much, and those from the blank were mostly more negative than the measured ones.", "threshold_shift_of_all_cells_V": {"mean": -0.348, "standard_error": 0.06, "cells": 125, "mean_from_the_stack_with_no_layer": -0.085}, "r2SCAN": {"vacuum_step_hafnia_less_silica_eV": -1.206, "slab_gap_eV": 4.348, "highest_filled_state_shares": {"O": 0.96, "Si": 0.02, "Hf": 0.0, "Zr": 0.0, "Tb": 0.02}, "lowest_empty_state_shares": {"O": 0.4, "Si": 0.01, "Hf": 0.29, "Zr": 0.27, "Tb": 0.04}, "threshold_shift_V": -0.474, "largest_force_left_eV_per_angstrom": 0.052, "dopants": {"Tb": {"effective_coordination_number": 5.01, "oxygen_bond_angstrom": 2.234, "share_of_its_oxygens_on_Si": 0.72, "share_of_its_oxygens_on_Hf": 0.44}, "Zr": {"effective_coordination_number": 5.18, "oxygen_bond_angstrom": 2.049, "share_of_its_oxygens_on_Si": 0.35, "share_of_its_oxygens_on_Hf": 0.65}}, "Si_O_Si_bridges": 38, "oxygens_on_one_Si": 20, "O_O_bonds": 0}, "structure_from_the_learned_potentials": {"cell_angstrom": [10.5, 10.5, 30.0], "elements": "O O Si O O Si O Si Si O O O Si O O O O O O O O O O Si O O O O O Si Si O Si Si O O O O Si O O O O Si Si O Si Si Si O O Si Si O Si O O O Si O O O Si O Si O O Si O O O Si O O Hf O O O Hf O Hf O O O O O O Hf O O Hf O O O O O Hf O Hf O Hf O Hf O Hf Hf O Hf Hf Hf O Hf O O Hf O O Hf O Hf O Hf O O O O O O O O Hf Hf O Hf O O O O Hf O Hf O O O O O O O O Zr Tb Tb O Tb O O O O O O O Zr Zr O Tb Zr", "tags": "1011100100000111101111000110011001011110001000101000001011010010000110101212212112111221121111211222112222122221212121221122122111121112222112121111111111111111111111", "positions_angstrom": [[7.875, 9.244, 16.537], [4.267, 9.809, 9.072], [2.754, 0.803, 12.467], [3.236, 2.926, 17.666], [1.533, 1.136, 13.456], [1.011, 0.326, 7.025], [6.202, 9.382, 7.152], [6.506, 10.029, 12.19], [4.406, 6.244, 7.493], [1.91, 1.123, 5.923], [3.037, 5.492, 7.884], [6.726, 3.792, 5.464], [10.164, 8.204, 6.912], [1.124, 6.354, 10.229], [9.599, 0.856, 11.551], [3.118, 7.662, 15.147], [8.407, 3.05, 11.852], [7.624, 4.59, 7.882], [2.674, 8.741, 10.609], [6.353, 10.187, 13.823], [4.009, 1.747, 12.642], [2.549, 0.752, 10.777], [8.337, 10.475, 8.142], [10.288, 6.881, 9.453], [7.386, 8.302, 9.191], [1.877, 3.853, 9.584], [7.636, 8.929, 11.802], [5.408, 3.419, 7.746], [9.9, 5.67, 8.447], [3.682, 8.721, 11.89], [3.458, 3.684, 16.251], [10.489, 1.35, 7.73], [3.357, 1.663, 6.45], [1.65, 4.914, 10.839], [8.288, 2.269, 6.81], [0.552, 4.191, 11.738], [3.13, 4.913, 11.469], [10.324, 4.033, 14.362], [7.701, 7.764, 10.68], [9.252, 4.658, 5.96], [2.946, 2.609, 7.731], [0.332, 9.541, 6.299], [3.014, 9.733, 13.027], [2.288, 4.052, 8.059], [7.985, 3.82, 6.492], [8.599, 2.178, 9.446], [8.343, 1.644, 10.992], [4.647, 9.438, 7.531], [2.757, 10.065, 9.638], [0.233, 6.815, 6.277], [1.908, 10.267, 8.249], [6.268, 4.406, 8.735], [8.918, 1.454, 8.048], [4.84, 5.424, 6.128], [9.447, 9.782, 16.676], [10.433, 8.205, 8.526], [3.753, 7.297, 12.562], [6.343, 3.858, 10.217], [7.622, 9.087, 7.805], [9.204, 7.114, 10.631], [4.16, 0.255, 6.678], [5.475, 5.844, 8.702], [3.369, 6.568, 13.94], [4.175, 7.852, 7.284], [10.364, 5.351, 6.915], [8.543, 8.26, 6.752], [1.026, 4.237, 7.058], [1.201, 4.776, 14.788], [1.964, 5.767, 13.774], [4.233, 2.712, 5.534], [6.898, 0.898, 11.352], [5.255, 3.833, 6.149], [5.604, 7.846, 20.923], [6.742, 0.854, 24.476], [4.434, 1.127, 18.125], [6.746, 4.353, 24.486], [1.491, 0.852, 24.476], [6.397, 1.17, 16.857], [2.787, 9.594, 24.107], [3.618, 5.208, 16.905], [8.097, 2.228, 16.979], [9.513, 2.601, 22.717], [5.444, 2.849, 18.808], [9.09, 4.031, 17.281], [2.917, 6.471, 19.051], [9.184, 7.853, 24.528], [6.791, 6.1, 22.524], [6.648, 6.175, 20.348], [5.419, 4.461, 20.77], [6.787, 9.603, 22.519], [1.462, 5.975, 20.383], [7.94, 4.559, 20.312], [3.096, 1.118, 19.579], [7.705, 7.412, 19.193], [6.792, 2.61, 22.522], [0.106, 9.147, 15.73], [6.73, 2.788, 20.367], [1.539, 6.098, 22.524], [2.789, 2.597, 24.11], [6.743, 7.854, 24.477], [6.374, 9.623, 20.308], [8.169, 2.305, 19.063], [8.039, 9.6, 24.102], [4.259, 9.596, 22.717], [0.125, 0.851, 23.003], [8.04, 2.599, 24.107], [0.598, 5.669, 15.981], [8.04, 6.1, 24.109], [2.788, 6.095, 24.112], [0.124, 7.85, 23.003], [3.933, 7.847, 24.534], [1.729, 2.307, 20.342], [3.937, 4.346, 24.536], [8.256, 9.991, 20.158], [5.374, 7.848, 23.006], [0.355, 7.815, 20.788], [4.262, 6.098, 22.723], [7.195, 7.253, 17.274], [1.491, 7.847, 24.479], [0.128, 4.351, 23.007], [0.14, 5.813, 18.892], [10.11, 9.606, 20.174], [9.184, 0.848, 24.528], [9.511, 9.602, 22.711], [4.806, 3.137, 15.607], [3.932, 0.842, 24.53], [1.542, 2.607, 22.523], [5.388, 9.91, 18.618], [0.302, 4.321, 20.951], [0.343, 0.806, 20.876], [3.827, 7.232, 17.242], [5.378, 4.35, 23.01], [6.908, 5.544, 16.261], [4.143, 4.514, 18.942], [5.111, 9.41, 11.602], [4.264, 2.6, 22.723], [1.538, 9.598, 22.52], [9.187, 4.348, 24.53], [5.373, 0.848, 23.004], [2.378, 8.528, 17.338], [8.944, 5.096, 15.563], [1.495, 4.35, 24.485], [5.803, 0.971, 20.868], [9.512, 6.1, 22.72], [7.747, 3.228, 15.29], [5.5, 8.136, 16.49], [7.906, 5.418, 13.782], [5.495, 6.14, 18.577], [8.995, 6.904, 16.534], [5.962, 10.06, 15.79], [0.487, 7.333, 17.352], [10.437, 2.473, 12.751], [6.784, 6.527, 11.107], [2.214, 9.696, 15.308], [9.408, 0.878, 16.472], [0.518, 2.633, 18.882], [2.215, 3.603, 15.248], [10.052, 9.335, 18.172], [4.014, 0.177, 16.242], [4.587, 5.699, 14.445], [2.714, 4.175, 20.254], [6.076, 4.412, 14.734], [7.473, 4.844, 11.92], [5.891, 4.027, 12.749], [4.445, 3.318, 11.307], [9.651, 4.005, 19.231]]}, "structure_after_r2SCAN": {"cell_angstrom": [10.5, 10.5, 30.0], "elements": "O O Si O O Si O Si Si O O O Si O O O O O O O O O O Si O O O O O Si Si O Si Si O O O O Si O O O O Si Si O Si Si Si O O Si Si O Si O O O Si O O O Si O Si O O Si O O O Si O O Hf O O O Hf O Hf O O O O O O Hf O O Hf O O O O O Hf O Hf O Hf O Hf O Hf Hf O Hf Hf Hf O Hf O O Hf O O Hf O Hf O Hf O O O O O O O O Hf Hf O Hf O O O O Hf O Hf O O O O O O O O Zr Tb Tb O Tb O O O O O O O Zr Zr O Tb Zr", "tags": "1011100100000111101111000110011001011110001000101000001011010010000110101212212112111221121111211222112222122221212121221122122111121112222112121111111111111111111111", "positions_angstrom": [[7.6, 9.531, 16.516], [4.267, 9.809, 9.072], [2.66, 0.87, 12.45], [2.792, 3.288, 17.602], [1.417, 1.103, 13.457], [1.011, 0.326, 7.025], [6.202, 9.382, 7.152], [6.494, 10.117, 12.174], [4.406, 6.244, 7.493], [1.91, 1.123, 5.923], [3.037, 5.492, 7.884], [6.726, 3.792, 5.464], [10.164, 8.204, 6.912], [1.088, 6.318, 10.255], [9.559, 0.975, 11.649], [2.925, 7.853, 15.092], [8.376, 3.178, 11.838], [7.624, 4.59, 7.882], [2.653, 8.78, 10.61], [6.279, 10.336, 13.786], [3.838, 1.889, 12.685], [2.544, 0.798, 10.749], [8.337, 10.475, 8.142], [10.288, 6.881, 9.453], [7.386, 8.302, 9.191], [2.0, 3.868, 9.62], [7.619, 8.998, 11.796], [5.408, 3.419, 7.746], [9.9, 5.67, 8.447], [3.689, 8.818, 11.874], [3.103, 4.032, 16.189], [10.489, 1.35, 7.73], [3.357, 1.663, 6.45], [1.688, 4.924, 10.878], [8.288, 2.269, 6.81], [0.708, 4.062, 11.791], [3.155, 5.05, 11.502], [10.011, 4.426, 14.208], [7.713, 7.813, 10.691], [9.252, 4.658, 5.96], [2.946, 2.609, 7.731], [0.332, 9.541, 6.299], [2.998, 9.825, 12.988], [2.288, 4.052, 8.059], [7.985, 3.82, 6.492], [8.599, 2.178, 9.446], [8.33, 1.745, 11.015], [4.647, 9.438, 7.531], [2.755, 10.088, 9.631], [0.233, 6.815, 6.277], [1.908, 10.267, 8.249], [6.268, 4.406, 8.735], [8.918, 1.454, 8.048], [4.84, 5.424, 6.128], [9.167, 10.075, 16.633], [10.433, 8.205, 8.526], [3.796, 7.418, 12.584], [6.293, 3.859, 10.217], [7.622, 9.087, 7.805], [9.22, 7.18, 10.631], [4.16, 0.255, 6.678], [5.475, 5.844, 8.702], [3.154, 6.749, 13.894], [4.175, 7.852, 7.284], [10.364, 5.351, 6.915], [8.543, 8.26, 6.752], [1.026, 4.237, 7.058], [0.898, 5.148, 14.641], [1.666, 6.129, 13.611], [4.233, 2.712, 5.534], [6.887, 0.985, 11.34], [5.255, 3.833, 6.149], [5.262, 8.209, 20.87], [6.384, 1.224, 24.439], [4.065, 1.5, 17.967], [6.387, 4.724, 24.448], [1.133, 1.222, 24.439], [6.124, 1.444, 16.816], [2.428, 9.964, 24.07], [3.267, 5.539, 16.859], [7.814, 2.5, 16.984], [9.154, 2.972, 22.68], [5.062, 3.193, 18.738], [8.786, 4.327, 17.237], [2.518, 6.803, 18.992], [8.826, 8.224, 24.491], [6.432, 6.47, 22.487], [6.264, 6.518, 20.295], [5.021, 4.815, 20.719], [6.429, 9.974, 22.482], [1.089, 6.316, 20.347], [7.542, 4.884, 20.296], [2.721, 1.479, 19.451], [7.434, 7.581, 19.111], [6.433, 2.98, 22.485], [-0.186, 9.434, 15.69], [6.327, 3.148, 20.316], [1.181, 6.468, 22.487], [2.431, 2.968, 24.073], [6.385, 8.225, 24.44], [5.953, 10.016, 20.276], [7.79, 2.643, 19.051], [7.68, 9.97, 24.065], [3.901, 9.966, 22.68], [-0.233, 1.222, 22.965], [7.681, 2.97, 24.069], [0.325, 6.008, 15.868], [7.681, 6.471, 24.072], [2.43, 6.466, 24.074], [-0.234, 8.221, 22.966], [3.574, 8.218, 24.497], [1.358, 2.623, 20.273], [3.579, 4.716, 24.499], [7.851, 10.243, 20.061], [5.015, 8.218, 22.969], [-0.014, 8.165, 20.754], [3.903, 6.468, 22.686], [6.905, 7.508, 17.208], [1.133, 8.218, 24.442], [-0.23, 4.721, 22.97], [-0.22, 6.137, 18.858], [9.727, 9.937, 20.142], [8.825, 1.218, 24.49], [9.152, 9.972, 22.674], [4.478, 3.359, 15.712], [3.573, 1.213, 24.492], [1.183, 2.978, 22.486], [4.984, 10.309, 18.589], [-0.088, 4.691, 20.921], [-0.037, 1.145, 20.83], [3.547, 7.548, 17.209], [5.02, 4.72, 22.973], [6.59, 5.786, 16.223], [3.74, 4.839, 18.897], [5.104, 9.514, 11.558], [3.906, 2.971, 22.686], [1.179, 9.969, 22.483], [8.829, 4.719, 24.493], [5.015, 1.218, 22.967], [2.106, 8.848, 17.236], [8.649, 5.382, 15.522], [1.136, 4.721, 24.447], [5.419, 1.352, 20.857], [9.153, 6.471, 22.683], [7.484, 3.445, 15.263], [5.226, 8.453, 16.469], [7.555, 5.629, 13.778], [5.104, 6.481, 18.536], [8.698, 7.185, 16.461], [5.707, 10.341, 15.732], [0.211, 7.633, 17.317], [10.329, 2.561, 12.942], [6.779, 6.582, 11.084], [1.965, 9.901, 15.19], [9.134, 1.177, 16.44], [0.115, 2.976, 18.858], [1.907, 3.956, 15.108], [9.75, 9.649, 18.144], [3.745, 0.451, 16.125], [4.203, 5.707, 14.44], [2.317, 4.507, 20.206], [5.79, 4.55, 14.729], [7.274, 4.878, 11.958], [5.684, 4.054, 12.748], [4.294, 3.324, 11.193], [9.261, 4.365, 19.219]]}, "notes_on_the_results": {"known_limit": "Where our DFT code holds a lanthanide's 4f shell in the core, it uses pslibrary's PAW files with an added f projector. That projector was set by agreement with VASP, so a repeat in VASP isn't wholly independent. "}, "run_times": ["melt and quench of 2 cells with the learned potential PET-MAD, 64 runs (166 atoms): 2,493 to 5,575 s each on 4 vCPUs (AMD EPYC, Intel Xeon).", "r²SCAN relaxation in our DFT code, 127 runs (166 atoms): 112 to 939 s each on 16 vCPUs (AMD EPYC, Intel Xeon).", "HSE06 single point in our DFT code, 4 runs (166 atoms): 434 to 899 s each on 16 vCPUs (AMD EPYC, Intel Xeon)."]}